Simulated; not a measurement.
{"formula": "V7Mo2", "space_group": "C2/m", "property": "relaxed structure and formation energy", "method": {"name": "r²SCAN", "program": "dft", "known_error": "On magnetic metals in our tests, it missed measured formation enthalpies by 0.08 eV per atom and volumes by 2% on average. Its competing phases and elements may have used any of our builds. Put on one zero, their energies agreed within 0.13 meV per atom in nine of ten, but about one magnetic run in fifty ended in another state."}, "notes": ["A learned potential took the relaxation's first steps, and DFT finished it. No distortion of lower symmetry was looked for, except any that an order of spins or orbitals brings, so the crystal may be unstable against one.", "The hull is built from a list of measured and predicted phases of these elements, in the same method. Most of those were relaxed by a learned potential and then loosely by DFT, which in a few left the potential's cell as it was.", "In our tests the cohesive energies of 22 transition metals missed by 0.4 eV per atom on average, and a compound carries its elements' errors in proportion.", "The states at the Fermi level are averaged over about 0.1 eV.", "A label such as V1 counts that element's sites, in the structure's order.", "The formation energy is relative to bcc V and bcc Mo.", "Our list of phases has no other structure of this formula, so none was compared."], "caution": "Some of these results are doubtful; see the notes after them.", "structure": {"cell": {"a": 9.497, "b": 3.026, "c": 9.058, "beta": 108}, "sites": [["V", "2a", 0, 0, 0], ["V", "4i", 0.0058, 0, 0.336], ["V", "4i", 0.3315, 0, 0.1138], ["V", "4i", 0.3357, 0, 0.4421], ["Mo", "4i", 0.3318, 0, 0.7774]], "relaxed_in": "r²SCAN", "before_relaxation": {"source": "a guess, made by putting other elements into another crystal's structure, and relaxing or resizing it with learned potentials", "space_group": "C2/m", "cell": {"a": 9.477, "b": 3.024, "c": 9.049, "beta": 107.33}, "sites": [["V", "2a", 0, 0, 0], ["V", "4i", 0.0026, 0, 0.3354], ["V", "4i", 0.332, 0, 0.1126], ["V", "4i", 0.3352, 0, 0.4441], ["Mo", "4i", 0.3327, 0, 0.7775]]}}, "values": {"formation_energy_eV_per_atom": -0.068, "energy_above_hull_meV_per_atom": 9, "cohesive_energy_eV_per_atom": 4.95, "band_gap_eV": 0.0, "states_at_fermi_level_per_eV_per_atom": 1.3, "unenhanced_sommerfeld_coefficient_mJ_per_K2_per_mol_of_atoms": 3.07, "density_g_per_cm3": 7.36, "volume_Å3_per_atom": 13.75, "magnetic_order": "ferromagnetic", "kind_of_order_is_decided_in_this_method": false, "net_moment_μB_per_formula_unit": 0.67, "dimensions_of_bonding": 3, "is_polar": false, "nearest_neighbours_Å": {"V–Mo": 2.57, "V–V": 2.59}, "neighbours": {"V1": "4 Mo at 2.63 Å and 10 V (4 at 2.63, 2 at 2.99 and 4 at 3.03 Å)", "V2": "3 Mo (2 at 2.59 and 1 at 3.05 Å) and 11 V (6 at 2.59 to 2.65 and 5 at 2.98 to 3.03 Å)", "V3": "4 Mo (2 at 2.57, 1 at 3.04 and 1 at 3.05 Å) and 10 V at 2.63 to 3.03 Å", "V4": "11 V at 2.59 to 3.03 Å and 3 Mo (2 at 2.61 and 1 at 3.05 Å)", "Mo": "12 V (8 at 2.57 to 2.63 and 4 at 3.04 to 3.05 Å) and 2 Mo at 3.03 Å"}, "lowest_mixture_of_other_formulas": [{"formula": "V14Mo", "space_group": "P-1", "share_of_atoms": 0.533, "formation_energy_eV_per_atom": -0.04, "structure_is_from": "our own calculations"}, {"formula": "V3Mo2", "space_group": "R-3m", "share_of_atoms": 0.467, "formation_energy_eV_per_atom": -0.121, "structure_is_by_analogy": true}], "energy_above_that_mixture_meV_per_atom": 9}, "notes_on_the_results": {"notes": ["The relaxed crystal is itself among the listed phases, one built by analogy with a form of V₄W₃Mo₂.", "The magnetic order is undecided, since the lowest states are too close to rank with confidence. DFT often gives a metal weak moments that the real one lacks, so this one's may not be real."]}, "run_times": {"relaxation_and_ground_state": ["The learned potential PET-OMat, first guess at the structure, which DFT may not use (9 atoms): 7 s on 4 vCPUs (AMD EPYC).", "r²SCAN single point, 2 runs (9 atoms): 16 s (288 k-points, light settings) and 26 s (108 k-points, spin-polarised) on 4 vCPUs (Intel Xeon).", "r²SCAN single point, 16 runs: from 7 s (9 atoms, 288 k-points, spin-polarised, light settings) to 33 s (9 atoms, 800 k-points, spin-polarised) on 16 vCPUs, summing to 4.1 min.", "r²SCAN relaxation, 3 runs (9 atoms): from 20 s (288 k-points, spin-polarised, 5 steps) to 2.1 min (800 k-points, spin-polarised, 5 steps) on 16 vCPUs (Intel Xeon), summing to 2.8 min.", "r²SCAN single point with band energies (9 atoms, 800 k-points, bands at 482 k-points, spin-polarised): 44 s on 16 vCPUs (Intel Xeon).", "Together these used 2.1 vCPU-hours."]}}